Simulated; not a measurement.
{"formula": "Al4V2O9", "space_group": "P-3c1", "property": "surface energy and band edges", "of": {"face": "(1 0 -1 1)", "termination": "3 O, with Al2V at 0.37 Å, 3 O at 0.78 Å and Al2V at 1.19 Å beneath it as cut"}, "method": {"name": "r²SCAN+U (U = 1 eV on V) on a slab", "program": "dft"}, "notes": ["The cut breaks 17.7 Al–O (1.86 to 1.99 Å) and 8.9 V–O (1.97 to 2.08 Å) bonds per nm², for the two new faces together.", "In the slab, the orbitals that have a U started from the crystal's own filling. The free atoms were slightly shaken. The outer ions' other fillings weren't searched, and one may lie lower.", "The slab is bare and stoichiometric. A learned potential (PET-OMat) chose its cut and starting positions, from which r²SCAN+U relaxed it.", "The remaining notes are on the crystal's structure and ground state.", "In our tests on oxides, the gap in r²SCAN with a U missed measured ones by 0.5 eV on average, and was about as often too wide as too narrow.", "r²SCAN+U can choose the wrong magnetic order, or give one to a crystal that really has none."], "caution": "Some of these results are doubtful; see the notes after them.", "values": {"surface_energy_J_per_m2": null, "ionisation_energy_eV": null, "electron_affinity_eV": null}, "structure": {"cell": {"a": 4.873, "c": 13.247}, "sites": [["Al", "4d", "1/3", "2/3", 0.018], ["Al", "4d", "1/3", "2/3", 0.3158], ["V", "4c", 0, 0, 0.1458], ["O", "6f", 0.3191, 0, 0.25], ["O", "12g", 0.027, 0.3766, 0.9185]], "relaxed_in": "r²SCAN+U (U = 1 eV on V)", "starting_structure": "a calculated one from the Alexandria database", "slab": {"atoms": 180, "thickness_A": 12.1, "surface_cell": {"a": 9.75, "b": 14.12, "gamma": 80.1}}}, "ground_state": {"method": "r²SCAN+U", "program": "dft", "energy_above_hull_meV_per_atom": 36, "magnetic_order": "antiferromagnetic"}, "notes_on_the_results": {"notes": ["The slab, or the cell that it's set against, may not have kept the crystal's state of spins and orbitals. So its figures are unreliable, and none is given as a value."], "on_the_method": {"known_error": "None applies, since it gives no value."}}, "run_times": {"this_property": ["The learned potential PET-OMat, first guess at the structure, which DFT may not use (60 atoms): 8 s on 4 vCPUs (Intel Xeon).", "The learned potential PET-OMat, screening and relaxations of candidate slabs, 6 runs: from 9 s (at most 96 atoms) to 7.3 min (at most 200 atoms, 8 faces) on 16 vCPUs, summing to 16 min.", "r²SCAN+U single point, 13 runs (spin-polarised): from 20 s (60 atoms, 30 k-points) to 11 min (120 atoms, 15 k-points, cell with vacuum) on 16 vCPUs (AMD EPYC), summing to 30 min.", "r²SCAN+U single point (120 atoms, 84 k-points, spin-polarised, cell with vacuum): 28 min on 32 vCPUs (AMD EPYC).", "r²SCAN+U relaxation in a fixed cell, 8 runs (spin-polarised): from 2.0 min (60 atoms, 30 k-points, 6 steps) to 28 min (180 atoms, 4 k-points, cell with vacuum, 22 steps) on 16 vCPUs (AMD EPYC), summing to 67 min.", "r²SCAN+U single point with band energies, 2 runs (spin-polarised): 13 s (60 atoms, 18 k-points, bands at 1 k-point) and 5.6 min (120 atoms, 15 k-points, bands at 29 k-points, cell with vacuum) on 16 vCPUs (AMD EPYC).", "HSE06 single point with band energies (60 atoms, 18 k-points, bands at 2 k-points, spin-polarised): 78 s on 32 vCPUs (AMD EPYC).", "HSE06 single point (60 atoms, 6 k-points, spin-polarised, cell with vacuum): 65 min on 16 vCPUs (AMD EPYC).", "Together these used 65 vCPU-hours.", "These runs were for 4 cuts of its faces together."]}}